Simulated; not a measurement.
{"formula": "FeSi", "space_group": "Pm-3m", "property": "shifts of the vibrations at Γ with pressure", "method": {"name": "harmonic modes at Γ, from force constants by perturbation theory in r²SCAN, in cells with 2% less and more volume, with the shape and atoms relaxed", "program": "Our DFT code, with our own scripts for the modes and their slopes", "known_error": "In our only test on a metal, Sb, the slope was nearly twice the measured one, while in 14 insulators without moments, half of 62 measured slopes, all under 10 cm⁻¹ per GPa, were met within 0.4."}, "notes": ["A Grüneisen parameter is −d ln ν/d ln V, and a slope is that times the frequency over the bulk modulus, both at zero pressure and 0 K.", "In our tests, two codes' Grüneisen parameters differed by up to 0.15 for lines above 170 cm⁻¹, and mostly by up to 0.4 for those from 90 to 150, and none under 90 was compared.", "The k-points can move a metal's low modes far: in our tests a denser mesh raised one by half in one metal, and made a large imaginary one real in another.", "The remaining notes are on the crystal's structure and ground state.", "r²SCAN puts the magnetic metals Cr, Fe and Co too low in energy beside many of their compounds, so one that has been made can seem unstable, most of all where that element is among its competing phases."], "caution": "Some of these results are doubtful; see the notes after them.", "structure": {"cell": {"a": 2.727}, "sites": [["Fe", "1a", 0, 0, 0], ["Si", "1b", 0.5, 0.5, 0.5]], "relaxed_in": "r²SCAN", "starting_structure": "a calculated one from the Materials Cloud three-dimensional crystals database, as copied in the data set Massive Atomic Diversity"}, "values": {"highest_mode_slope_cm-1_per_GPa": 3.2, "highest_mode_gruneisen_parameter": 2.55, "least_gruneisen_parameter_of_modes_from_50_cm-1": 2.55, "modes": [{"frequency_cm-1": 334, "symmetry": "T1u", "allowed_in": "infrared", "gruneisen_parameter": 2.55, "slope_cm-1_per_GPa": 3.2, "kinetic_energy_and_motion": "Si 67%, Fe 33%"}], "bulk_modulus_GPa": 268}, "measured": ["Measured: bulk modulus 225 GPa (powder, experimental equation of state to 67 GPa)."], "ground_state": {"method": "r²SCAN", "program": "our DFT code", "energy_above_hull_meV_per_atom": 7, "magnetic_order": "none"}, "repeats": [{"of": "the vibrations' shifts with pressure", "report": ["The three cells' force constants were calculated again, by displacements in VASP with r²SCAN, which gives a Grüneisen parameter of 2.56 at 336 cm⁻¹. The strained cells and the bulk modulus are the first calculation's, and weren't repeated."]}], "notes_on_the_results": {"notes": ["If it's really a metal, free electrons largely hide the infrared lines.", "A separate calculation of its harmonic spectrum, by frozen waves, found no imaginary mode at its own wavevectors.", "The remaining notes are on the crystal's structure and ground state.", "The crystal lies 7 meV per atom above another structure of this formula, one from the Materials Project in space group P2_13."]}, "run_times": {"this_property": ["Our DFT code, r²SCAN relaxation in a fixed cell, 3 runs (2 atoms, 9,826 k-points, 1 step): 5 to 6 s each on 4 vCPUs (AMD EPYC), summing to 17 s.", "Our DFT code, r²SCAN DFPT Γ-point phonons with their ground state, 3 runs (2 atoms, 9,826 k-points): 15 to 18 s each on 16 vCPUs (AMD EPYC), summing to 50 s.", "Together these used 14 vCPU-minutes."]}}